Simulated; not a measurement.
{"material": "amorphous Si₈₃H₁₀N₇ at 2.344 g/cm³", "nominal_atomic_percent": {"H": 10.0, "N": 7.0, "Si": 83.0}, "how_its_cells_were_made": "Learned potentials (NEPs) cooled 6 melts of about 106 atoms (starting temperature 1900 to 2400 K) at 4.7 to 81 K/ps, at the stated density. Of several coolings of each, the amorphous one of lowest energy was annealed by the learned potential PET-MAD. The amorphous ones were 4 from NEP89 and 2 from the NEP fitted to PBEsol. VASP, in r²SCAN+rVV10 without spin, then relaxed each glass's atoms at 0 K. Springs hindered gas molecules from forming while it was hot. The density is an input. So fast a quench leaves far more dangling bonds than a real film has, and the composition may really crystallise or unmix.", "cells": 6, "density": {"method": "It's an input.", "g_per_cm3": 2.34}, "pressure": {"method": "The static pressure at that density, in r²SCAN+rVV10 by our DFT code.", "known_error": "It was within 1.5 GPa of VASP's in 19 films. It depends on the quench, and isn't a prediction of a deposited film's stress.", "gpa": 1.7}, "thermal_conductivity": {"method": "Calculated by the harmonic theory of Allen and Feldman, in r²SCAN+rVV10 without spin, by our plane-wave PAW DFT code. That relaxed each cell's atoms again at its volume, to 0.003 eV/Å, and found its force constants by perturbation theory, at 500 eV and the k-point (¼, ¼, ¼). They were interpolated to 4×4×4 wavevectors, with the long-ranged forces of the Born charges. Those forces are left out in cells 1, 2, 3, 5 and 6, where the filled and empty levels at that k-point, which may be a defect's, lie within 0.5 eV, and the levels there are smeared by 0.05 eV. A mode's diffusivity sums its couplings to the others by the heat flux, and we gave that sum's delta function a Gaussian's standard deviation of 1.1 to 1.2 meV, which is four spacings of the lower half of the modes. The modes have Bose–Einstein statistics, and the structure is frozen at every temperature. Anharmonicity, the long free paths of sound waves, any electrons' heat and a film's interfaces are left out.", "known_error": "It failed its check, and can read far too low. For 17 films of silicon nitride, silicon and carbon at room temperature, it gave a median 0.7 of the measured value, and 0.4 to 1.0 for eight in ten. It told them apart no better than one constant does. Hydrogenated silicon came out at a third of the measured value, and a bulk diamond-like carbon at under a tenth. Three carbon films read 0.8 to 1.5 at room temperature, and 0.4 to 0.9 at 100 K.", "numerical_tests": "In tests on ten networks' cells, more k-points moved the value at 300 K by 1% or less, and the Born charges' forces by up to 3%. Twice the atoms raised silicon's by 11%. VASP's force constants, with our own sum, agreed within about 1% in one cell.", "cautions": ["Some of these results are doubtful; see the notes after them."], "at_300_k_w_per_m_k": 0.694, "its_standard_error_over_the_cells": 0.009, "by_cell_at_300_k_w_per_m_k": {"1": 0.691, "2": 0.674, "3": 0.662, "4": 0.725, "5": 0.703, "6": 0.707}, "thermal_diffusivity_at_300_k_mm2_per_s": 0.393, "by_temperature_w_per_m_k": {"100 K": 0.413, "150 K": 0.544, "200 K": 0.62, "250 K": 0.665, "300 K": 0.694, "400 K": 0.725, "500 K": 0.742, "600 K": 0.751}, "notes_on_the_results": {"cautions": ["In cell 4, halving or doubling the Gaussian changes the value at 300 K by 11%.", "In cells 1, 3, 4, 5 and 6, halving or doubling the Gaussian changes the value at 100 K by 11 to 18%."]}}, "minimum_thermal_conductivity": {"method": "Cahill and Pohl's formula, for comparison, with the speeds of sound from Voigt's averages of VASP's r²SCAN+rVV10 elastic constants. For those a learned potential proposed how the ions follow a strain.", "known_error": "For 17 films, the value at 300 K was a median 0.75 of the measured one, and 0.55 to 1.5 for eight in ten. It told them apart no better than one constant does.", "longitudinal_and_transverse_speeds_km_per_s": [7.62, 4.29], "at_300_k_w_per_m_k": 1.1, "at_high_temperature_w_per_m_k": 1.3}, "thermodynamics": {"method": "Our harmonic sums over the same r²SCAN+rVV10 modes of our DFT code, at constant volume.", "known_error": "They weren't checked against measurements. They leave out anharmonicity, expansion, the glass transition and the configurational entropy.", "heat_capacity_j_per_g_k": {"100 K": 0.291, "150 K": 0.459, "200 K": 0.59, "250 K": 0.685, "300 K": 0.753, "400 K": 0.839, "500 K": 0.889, "600 K": 0.92}, "vibrational_entropy_at_300_k_j_per_k_and_mole_of_atoms": 18.1, "zero_point_energy_mev_per_atom": 78.6}, "vibrations": {"method": "Our sums over the same harmonic r²SCAN+rVV10 modes and Allen–Feldman diffusivities of our DFT code, with the cells pooled. A participation ratio is 1 where all atoms share a mode's energy equally.", "known_error": "They weren't checked against measurements. In four cells of various glasses, VASP's wavenumbers agreed within about 5 cm⁻¹ (root mean square). So small a cell describes the lowest band poorly, and overstates a localised mode's participation ratio.", "columns": ["per cent of the modes", "their mean diffusivity in mm²/s", "per cent of the conductivity at 300 K", "their mean participation ratio at Γ", "per cent of the infrared intensity at Γ, by the Born charges of cell 4"], "by_wavenumber_per_cm": {"0 to 100": [4.2, 1.298, 18.9, 0.41, 0.1], "100 to 200": [23.2, 0.55, 42.2, 0.49, 1.4], "200 to 300": [11.5, 0.511, 18.0, 0.43, 1.9], "300 to 400": [15.2, 0.312, 13.1, 0.41, 4.1], "400 to 500": [21.7, 0.13, 6.7, 0.33, 5.9], "500 to 600": [10.8, 0.042, 0.9, 0.14, 5.6], "600 to 700": [3.6, 0.011, 0.1, 0.03, 10.5], "700 to 800": [2.8, 0.009, 0.0, 0.03, 17.9], "800 to 900": [2.0, 0.005, 0.0, 0.03, 22.2], "900 to 1000": [1.3, 0.003, 0.0, 0.02, 15.8], "1000 to 1100": [0.3, 0.002, 0.0, 0.02, 6.6], "1300 to 1400": [0.1, 0.0, 0.0, 0.01, 0.0], "1400 to 1500": [0.1, 0.0, 0.0, 0.01, 0.7], "1600 to 1700": [0.1, 0.0, 0.0, 0.01, 0.0], "1800 to 1900": [0.1, 0.0, 0.0, 0.01, 0.0], "1900 to 2000": [0.4, 0.0, 0.0, 0.01, 0.0], "2000 to 2100": [1.2, 0.001, 0.0, 0.01, 3.8], "2100 to 2200": [1.2, 0.001, 0.0, 0.01, 1.8], "2200 to 2300": [0.3, 0.0, 0.0, 0.01, 1.8], "3300 to 3400": [0.1, 0.0, 0.0, 0.01, 0.0]}}, "run_times": ["r²SCAN+rVV10 relaxation, perturbation theory and Allen–Feldman sums in our DFT code, 5 runs (106 to 107 atoms): 743 to 1,620 s each on 16 vCPUs (AMD EPYC).", "r²SCAN+rVV10 relaxation, perturbation theory with a field and Allen–Feldman sums in our DFT code (106 atoms): 868 s on 16 vCPUs (AMD EPYC)."]}